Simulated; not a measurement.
{"series": "on several surfaces: SiMe₃(NMe₂) swaps NMe₂ for the hydrogen of X–H", "what_changes": "the surface", "about": "These values are gathered from the members' own records, and the series may have further members that aren't given here. A pair of members is compared in the methods that have both. The methods disagree on it if two put it in opposite orders, each by more than any stated margin, and it's otherwise too close to tell if one is within that margin. Signs are counted likewise. A percentage is null where the mean size is within the margin. Agreement between methods doesn't show that they're right.", "quantities": [{"quantity": "the adsorption energy, in eV", "methods_and_checks": [{"for": ["Ge(100)-(2×1), with one H on each dimer atom"], "about": "Plane-wave PAW DFT on slabs in the DFT code, with no zero-point terms. A learned potential proposed the structures, r²SCAN+rVV10 converged them, and any other method is a single point on those. This sort of step hasn't been checked against measurements. Where 17 of our saddles' energies from the gas were set against experiments, mostly for small molecules on silicon and metals, r²SCAN+rVV10 was off by 0.38 eV on average (70% of their mean size), and too low in 16. On the same structures the error was 0.30 eV (55%) in rev-vdW-DF2, 0.28 eV (51%) in RPBE. RPBE has no dispersion term, so can put a state that dispersion binds, as it does a large adsorbed molecule, far too high. The methods' agreement is therefore also counted without it."}, {"for": ["Si(100)-(2×1), with one H on each dimer atom"], "about": "Plane-wave PAW DFT on slabs in the DFT code, with no zero-point terms. A learned potential proposed the structures, r²SCAN+rVV10 converged them, and any other method is a single point on those. This sort of step hasn't been checked against measurements. Where 17 of our saddles' energies from the gas were set against experiments, mostly for small molecules on silicon and metals, r²SCAN+rVV10 was off by 0.38 eV on average (70% of their mean size), and too low in 16. On the same structures the error was 0.30 eV (55%) in rev-vdW-DF2, 0.28 eV (51%) in RPBE. RPBE has no dispersion term, so can put a state that dispersion binds, as it does a large adsorbed molecule, far too high. The methods' agreement is therefore also counted without it. A value “on a cluster” is a hybrid's on the slab, corrected to the named method on a cluster that is cut from it, and so isn't independent of that hybrid's."}], "members": [{"member": "Ge(100)-(2×1), with one H on each dimer atom", "r²SCAN+rVV10": -0.45, "HSE06-D3(BJ)": -0.56, "rev-vdW-DF2": -0.42, "RPBE": 0.31, "ωB97M-V": -0.51}, {"member": "Si(100)-(2×1), with one H on each dimer atom", "r²SCAN+rVV10": -0.43, "CCSD(T) on a cluster": -0.51, "HSE06-D3(BJ)": -0.56, "rev-vdW-DF2": -0.45, "RPBE": 0.32, "ωB97M-V": -0.52}], "agreement": {"margin": 0.03, "all methods but RPBE and CCSD(T) on a cluster": {"on_each_member's_sign": {"agree": 2, "disagree": 0}, "on_each_pair's_order": {"agree": 0, "disagree": 0, "too_close_to_tell": 1}}, "all methods": {"on_each_member's_sign": {"agree": 0, "disagree": 2}, "on_each_pair's_order": {"agree": 0, "disagree": 0, "too_close_to_tell": 1}}, "HSE06-D3(BJ) against r²SCAN+rVV10": {"on_each_member's_sign": {"agree": 2, "disagree": 0}, "on_each_pair's_order": {"agree": 0, "disagree": 0, "too_close_to_tell": 1}, "mean_difference": -0.12, "mean_absolute_difference_as_percent_of_the_mean_size": 27.3, "mean_absolute_difference_in_changes_between_members_as_percent_of_their_mean_size": null}, "rev-vdW-DF2 against r²SCAN+rVV10": {"on_each_member's_sign": {"agree": 2, "disagree": 0}, "on_each_pair's_order": {"agree": 0, "disagree": 0, "too_close_to_tell": 1}, "mean_difference": 0.005, "mean_absolute_difference_as_percent_of_the_mean_size": 5.7, "mean_absolute_difference_in_changes_between_members_as_percent_of_their_mean_size": null}, "ωB97M-V against r²SCAN+rVV10": {"on_each_member's_sign": {"agree": 2, "disagree": 0}, "on_each_pair's_order": {"agree": 0, "disagree": 0, "too_close_to_tell": 1}, "mean_difference": -0.075, "mean_absolute_difference_as_percent_of_the_mean_size": 17.0, "mean_absolute_difference_in_changes_between_members_as_percent_of_their_mean_size": null}, "RPBE against r²SCAN+rVV10": {"on_each_member's_sign": {"agree": 0, "disagree": 2}, "on_each_pair's_order": {"agree": 0, "disagree": 0, "too_close_to_tell": 1}, "mean_difference": 0.755, "mean_absolute_difference_as_percent_of_the_mean_size": 171.6, "mean_absolute_difference_in_changes_between_members_as_percent_of_their_mean_size": null}}}, {"quantity": "the reaction energy, in eV", "methods_and_checks": [{"for": ["Ge(100)-(2×1), with one H on each dimer atom"], "about": "Plane-wave PAW DFT on slabs in the DFT code, with no zero-point terms. A learned potential proposed the structures, r²SCAN+rVV10 converged them, and any other method is a single point on those. This sort of step hasn't been checked against measurements. Where 17 of our saddles' energies from the gas were set against experiments, mostly for small molecules on silicon and metals, r²SCAN+rVV10 was off by 0.38 eV on average (70% of their mean size), and too low in 16. On the same structures the error was 0.30 eV (55%) in rev-vdW-DF2, 0.28 eV (51%) in RPBE. RPBE has no dispersion term, so can put a state that dispersion binds, as it does a large adsorbed molecule, far too high. The methods' agreement is therefore also counted without it."}, {"for": ["Si(100)-(2×1), with one H on each dimer atom"], "about": "Plane-wave PAW DFT on slabs in the DFT code, with no zero-point terms. A learned potential proposed the structures, r²SCAN+rVV10 converged them, and any other method is a single point on those. This sort of step hasn't been checked against measurements. Where 17 of our saddles' energies from the gas were set against experiments, mostly for small molecules on silicon and metals, r²SCAN+rVV10 was off by 0.38 eV on average (70% of their mean size), and too low in 16. On the same structures the error was 0.30 eV (55%) in rev-vdW-DF2, 0.28 eV (51%) in RPBE. RPBE has no dispersion term, so can put a state that dispersion binds, as it does a large adsorbed molecule, far too high. The methods' agreement is therefore also counted without it. A value “on a cluster” is a hybrid's on the slab, corrected to the named method on a cluster that is cut from it, and so isn't independent of that hybrid's."}], "members": [{"member": "Ge(100)-(2×1), with one H on each dimer atom", "r²SCAN+rVV10": 0.35, "HSE06-D3(BJ)": 0.31, "rev-vdW-DF2": 0.31, "RPBE": 0.54, "ωB97M-V": 0.37}, {"member": "Si(100)-(2×1), with one H on each dimer atom", "r²SCAN+rVV10": -0.03, "CCSD(T) on a cluster": -0.05, "HSE06-D3(BJ)": -0.09, "rev-vdW-DF2": -0.07, "RPBE": 0.19, "ωB97M-V": -0.05}], "agreement": {"margin": 0.03, "all methods but RPBE and CCSD(T) on a cluster": {"on_each_member's_sign": {"agree": 1, "disagree": 0, "too_close_to_tell": 1}, "on_each_pair's_order": {"agree": 1, "disagree": 0}}, "all methods": {"on_each_member's_sign": {"agree": 1, "disagree": 1}, "on_each_pair's_order": {"agree": 1, "disagree": 0}}, "HSE06-D3(BJ) against r²SCAN+rVV10": {"on_each_member's_sign": {"agree": 1, "disagree": 0, "too_close_to_tell": 1}, "on_each_pair's_order": {"agree": 1, "disagree": 0}, "mean_difference": -0.05, "mean_absolute_difference_as_percent_of_the_mean_size": 26.3, "mean_absolute_difference_in_changes_between_members_as_percent_of_their_mean_size": 5.3}, "rev-vdW-DF2 against r²SCAN+rVV10": {"on_each_member's_sign": {"agree": 1, "disagree": 0, "too_close_to_tell": 1}, "on_each_pair's_order": {"agree": 1, "disagree": 0}, "mean_difference": -0.04, "mean_absolute_difference_as_percent_of_the_mean_size": 21.1, "mean_absolute_difference_in_changes_between_members_as_percent_of_their_mean_size": 0.0}, "ωB97M-V against r²SCAN+rVV10": {"on_each_member's_sign": {"agree": 1, "disagree": 0, "too_close_to_tell": 1}, "on_each_pair's_order": {"agree": 1, "disagree": 0}, "mean_difference": 0.0, "mean_absolute_difference_as_percent_of_the_mean_size": 10.5, "mean_absolute_difference_in_changes_between_members_as_percent_of_their_mean_size": 10.5}, "RPBE against r²SCAN+rVV10": {"on_each_member's_sign": {"agree": 1, "disagree": 0, "too_close_to_tell": 1}, "on_each_pair's_order": {"agree": 1, "disagree": 0}, "mean_difference": 0.205, "mean_absolute_difference_as_percent_of_the_mean_size": 107.9, "mean_absolute_difference_in_changes_between_members_as_percent_of_their_mean_size": 7.9}}}]}